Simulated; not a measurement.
{"formula": "Nb2Pd8Ga", "space_group": "Immm", "property": "Bader charges", "method": {"name": "r²SCAN, with Bader's analysis of the density", "program": "our DFT code", "known_error": "In our tests on over 100 crystals, our DFT code's and VASP's mean charges of an element differed by 0.01 e in the median, and by about 0.3 e at most, in perchlorates, where our DFT code's match a calculation with all the electrons."}, "notes": ["Sites are numbered by element in the order of the structure's list, and are given only where an element's atoms differ by 0.05 e or more.", "A Bader charge is not an oxidation state: in a salt it's usually smaller, and in an alloy it also counts how the atoms share the space.", "Our own script averages the atoms' charges, and gives any maximum of the density on a bond between two like atoms of a non-metal or metalloid to those atoms.", "Electrons between the atoms, as in an electride, count as an atom's unless the density has a maximum there."], "structure": {"cell": {"a": 4.528, "b": 5.677, "c": 13.367}, "sites": [["Nb", "4i", 0, 0, 0.1895], ["Pd", "4g", 0, 0.2425, 0], ["Pd", "4j", 0.5, 0, 0.3171], ["Pd", "8l", 0, 0.2641, 0.3612], ["Ga", "2c", 0.5, 0.5, 0]], "relaxed_in": "r²SCAN", "starting_structure": "a calculated one from the Alexandria database"}, "values": {"mean_charges_e": {"Nb": 1.51, "Pd": -0.46, "Ga": 0.64}, "charges_of_unlike_sites_e": {"Pd1": -0.36, "Pd2": -0.45, "Pd3": -0.51}, "mean_basin_volumes_Å3": {"Nb": 12.9, "Pd": 16.8, "Ga": 11.2}}, "ground_state": {"method": "r²SCAN", "program": "our DFT code", "energy_above_hull_meV_per_atom": 85, "magnetic_order": "none"}, "run_times": {"this_property": ["Our DFT code, r²SCAN single point with Bader charges (11 atoms, 540 k-points): 68 s on 4 vCPUs (Intel Xeon)."]}}